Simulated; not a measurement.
{"reaction": "[Cu(H₂O)₄]⁺ + C₃H₄N₂ ⇌ [Cu(C₃H₄N₂)(H₂O)₃]⁺ + H₂O", "what": "Binding of C₃H₄N₂, to give Cu(I) with 1 × pyrazole, at a net charge of +1", "ligand": {"name": "pyrazole", "as_a_neutral_molecule": "C₃H₄N₂", "SMILES_without_its_movable_protons,_and_with_its_donors_numbered": "c1cc[n-:1][n:2]1"}, "about": "An equilibrium in water at 25 °C and infinite dilution, of the sort that decides what wet etches, cleans and polishes dissolve and keep in solution. A complex here has one central atom, and is given in its lowest form found, with whatever number of bound waters that has. Ions and ligands are crossed to fill series, so many of these species would really precipitate, polymerise or react further, or form too slowly to be seen, and none of that is considered.", "series": ["Binding of C₃H₄N₂, to give M(I) with 1 × pyrazole, at a net charge of +1", "Binding of L, with a charge of 0, to give Cu(I) with 1 × L, at a net charge of +1", "Binding of C₃H₄N₂, to give Cu(I) with n × pyrazole, at a net charge of +1"], "method": {"solvent": "There are two models of the water, both inside a continuum. The fuller one gives each solute 12 explicit outer waters, beyond any that are bound to its centre. The other has no outer waters. The continuum has no hydrogen bonds, and hydrates small or highly charged ions too weakly, so without outer waters a reaction that neutralises charge is often too favourable by many powers of ten.", "structures": "The learned potential OrbMol-v2, with a cheap continuum and corrections from DFT, searched the number of bound waters, the donors, the protons' places, the shape and the conformation. The lowest forms were then relaxed in B3LYP-D4 by PySCF, in C-PCM water with SMD's radii, with def2-SVP on H to F, def2-TZVP on heavier atoms (less the main groups' f functions), and diffuse functions on N, chalcogens and halogens. They were ranked by their free energy in ωB97M-V, the main method, less 8 kJ/mol for each bound water, which is our estimate of its gain from outer waters. The lowest was given outer waters, as were any close second and any likely form with one or two more bound waters, which may last only among outer ones. The lowest of those was then taken, by that method and the potential's vibrations, or by DFT's own where those were in doubt. It's used in every method. The model with no outer waters uses the form from which that cluster was begun, which needn't be its own lowest. Except under its clusters, a species is described below as it is with no outer waters.", "outer_waters": "The learned potential searched about 250 arrangements of the outer waters on that form, and B3LYP-D4 relaxed the whole of the likeliest cluster in which the solute keeps its protons and ligands. Its vibrations are from one-sided differences of DFT's forces, less the potential's estimate of their anharmonic error. A solute X has the chemical potential of X(H₂O)₁₂, less that of (H₂O)₁₂ at a twelfth of the liquid's concentration. One minimum so stands for the liquid's many arrangements. Bound waters may come off as it relaxes, which leaves more than 12 outer ones, and those further ones are subtracted at water's own chemical potential. The solute's conformation isn't searched again among the waters, so it may keep an inner hydrogen bond that they would really open. A free ligand, or an ion with only water's ligands, usually has the mean of two or three independent searches. Any CCSD(T) value with outer waters is ωB97M-V's, plus what CCSD(T) changes in the reaction without them, in which each proton is for this counted as H₃O⁺ less H₂O. There is none if a species has another form among the waters.", "free_energies": "All methods share the terms for nuclear motion: a rigid rotor with B3LYP-D4's unscaled harmonic vibrations, from differences of its forces, with Grimme's free-rotor entropy for modes under about 100 cm⁻¹. Small imaginary wavenumbers, which waters' nearly free turns often give, count as real. The terms include the spin's multiplicity and the symmetry number, which for a complex and its clusters is that of its donors on the nearest ideal polyhedron, halved if it's chiral and its ligand isn't. A linear complex has the whole molecule's, if that is larger. Other forms, conformers and orbital degeneracy aren't counted. Solutes are at 1 mol/L, and water is the pure liquid.", "energies": "Final energies are single points by PySCF, in the def2-TZVPD basis with density fitting, in SMD's continuum of water at 25 °C, with SMD18's radii for Br and I and at least 2 Å for each metal. Elements past Kr have def2's scalar-relativistic core potentials, and there is no other relativity, no spin–orbit coupling and no counterpoise correction. The second continuum is C-PCM, with 1.2 times the van der Waals radii (1.32 Å for H, and at least 2.4 Å for metals) and no surface tensions. The values in a vacuum are on the same structures. There most ions with two or more negative charges don't bind their last electrons, which only the basis holds in. CCSD(T) is a composite estimate of its basis limit in a vacuum, with ωB97M-V's solvation energy added: Hartree–Fock in quadruple zeta, MP2's correlation extrapolated from triple and quadruple zeta (both by PySCF), and Psi4's DLPNO-CCSD(T) less its local MP2 in triple zeta, with its normal cut-offs, but for a tight one on pairs and looser ones on triples. The bases are jun-cc-pV(n+d)Z for H, B to F and Al to Cl, cc-pwCVnZ for the d block, and aug-cc-pwCVnZ less its highest diffuse shell for the heavier p block, with core potentials from Cu on. The d block's outer cores and the heavier p block's d shells are correlated, and other cores are frozen. On 14 small reactions of ours, the local approximation was 0.014 eV (0.6% of their mean size) from canonical CCSD(T) on average, and at most 0.04 eV (3%), and bound every complex a little too weakly.", "water": "With outer waters, a water molecule's chemical potential is the step from (H₂O)₁₂ to (H₂O)₁₃, by the means of about 16 searches of each. Without them, it's that of one molecule in the continuum, at 55.34 mol/L.", "properties": "Charges, spins and Wiberg's bond orders are of ωB97M-V's orbitals in SMD, in intrinsic atomic orbitals that are built on the free atoms' Hartree–Fock orbitals. The frontier levels are that calculation's too, where the lowest empty one is often a diffuse state, and the dipole is about the centre of mass.", "tests": "Of 464 species that were searched again with twice the starts, 13 came out over 14 kJ/mol lower with outer waters, which is 2.5 powers of ten in a constant, and 13 as much higher. The largest fall was 25 kJ/mol. Of 925 searches of outer waters on ions that had several, 1 ended over 25 kJ/mol above their middle one, or the lower of two. Such a stray is left out, but wouldn't be noticed in a complex with a ligand, which nearly always has only one. In 189 reactions with no outer waters, ωB97M-V/def2-QZVPPD was 2.9 kJ/mol from the main method on average (4.2% of their free energies' mean size). In 189 reactions with no outer waters, ωB97M-V by Psi4 was 0.9 kJ/mol from the main method on average (1.3% of their free energies' mean size).", "runs": "The runs below include those on rival forms, whose warnings needn't apply to the forms that are used."}, "results": [{"model": "with 12 outer waters", "equation": "[Cu(H₂O)₄]⁺ + C₃H₄N₂ ⇌ [Cu(C₃H₄N₂)(H₂O)₃]⁺ + H₂O", "known_error": "Against 553 binding constants that were measured, or follow from measured constants, ωB97M-V's values with 12 outer waters were 2.5 powers of ten off on average (50% of their mean size), with a mean error of +1.8. The other methods' average misses were: PBE0-D3(BJ) 3.3, r²SCAN-D4 2.9, CCSD(T) 2.5 (on 131). Between like-charged cases that differ only in the ion or the ligand, the 2741 changes were off by 67% of their measured mean size, and 92% of the 1754 of a power of ten or more had the right sign. Within one oxidation state, the 2708 changes were off by 67% of their measured mean size, and 92% of the 1736 of a power of ten or more had the right sign. The check of ωB97M-V, whose marks were 2 powers of ten, 50% and 85%, was missed. For the 270 with a ligand that we class, like this one, as binding by one donor, the mean error was +0.3, with a standard deviation of 1.9. For the 8 with this case's charges, the mean error was +0.3, with a standard deviation of 1.5. For the 5 with this ion, the mean error was −1.1, with a standard deviation of 1.3. Too few have this ligand to give an error for those.", "scatter": "Independent searches of one solute's outer waters scatter by about 6 kJ/mol, which here is a standard deviation of about 1.4 in the value.", "log₁₀ K of binding": {"ωB97M-V": 6.8, "PBE0-D3(BJ)": 7.9, "r²SCAN-D4": 8.8, "CCSD(T)": 8.5}, "agreement": "The 4 methods agree in sign, and span 2.0, or 29% of ωB97M-V's value. They share the structures and the model of the water, whose errors aren't in that spread."}, {"model": "with no outer waters", "equation": "[Cu(H₂O)₄]⁺ + C₃H₄N₂ ⇌ [Cu(C₃H₄N₂)(H₂O)₃]⁺ + H₂O", "known_error": "Against 553 binding constants that were measured, or follow from measured constants, ωB97M-V's values with no outer waters were 9.3 powers of ten off on average (185% of their mean size), with a mean error of +9.3. The other methods' average misses were: PBE0-D3(BJ) 10.0, r²SCAN-D4 10.1, LC-ωPBE-D3(BJ) 10.4, CCSD(T) 9.1 (on 188). Between like-charged cases that differ only in the ion or the ligand, the 2741 changes were off by 121% of their measured mean size, and 93% of the 1754 of a power of ten or more had the right sign. Within one oxidation state, the 2708 changes were off by 120% of their measured mean size, and 93% of the 1736 of a power of ten or more had the right sign. The check of ωB97M-V, whose marks were 2 powers of ten, 50% and 85%, was missed. For the 270 with a ligand that we class, like this one, as binding by one donor, the mean error was +6.9, with a standard deviation of 5.1. For the 8 with this case's charges, the mean error was +3.2, with a standard deviation of 1.3. For the 5 with this ion, the mean error was +1.9, with a standard deviation of 2.8. Too few have this ligand to give an error for those.", "log₁₀ K of binding": {"ωB97M-V": 4.6, "PBE0-D3(BJ)": 5.7, "r²SCAN-D4": 7.3, "LC-ωPBE-D3(BJ)": 6.0, "CCSD(T)": 6.3}, "agreement": "The 5 methods agree in sign, and span 2.7, or 59% of ωB97M-V's value. They share the structures and the model of the water, whose errors aren't in that spread.", "in_another_continuum": {"ωB97M-V in C-PCM": 5.0}}], "free_energy's_parts_kJ_per_mol": {"ωB97M-V energy in a vacuum": -75.6, "ωB97M-V SMD solvation": 30.8, "B3LYP-D4 nuclear motion, with spin and symmetry": 18.7, "total with no outer waters": -26.1, "ωB97M-V change to the model with outer waters": -12.5, "total with 12 outer waters": -38.7}, "species": [{"species": "[Cu(H₂O)₄]⁺", "spin": "singlet", "coordination_number": 4, "shape": "tetrahedral", "bonds_to_the_centre": [{"donor": "H₂O", "B3LYP-D4_lengths_Å": [2.13, 2.135, 2.158, 2.171], "ωB97M-V_bond_orders": [0.12, 0.11, 0.1, 0.1]}], "ωB97M-V_charges_e": {"Cu": 0.76, "H₂O, on average": 0.06}, "most_positive_proton": {"on": "O", "ωB97M-V_charge_e": 0.43, "B3LYP-D4_bond_length_Å": 0.97}, "ωB97M-V_levels_eV": {"highest filled": -8.526, "lowest empty": 0.333}, "ωB97M-V_dipole_D": 4.19, "ωB97M-V_SMD_solvation_energy_kJ_per_mol": -285.2, "CCSD_T1_diagnostic": 0.0129, "B3LYP-D4_zero_point_energy_kJ_per_mol": 247.7, "B3LYP-D4_symmetric_stretch_of_the_bonds_to_the_centre_cm⁻¹": 277, "symmetry_number": 12, "searched": {"relaxations by the learned potential": 264, "constitutions ranked by DFT": 9, "forms that DFT began to relax": 6}, "other_forms": [{"form": "[Cu(H₂O)₃]⁺", "spin": "singlet", "shape": "T-shaped", "donors": {"H₂O": 3}, "free_energy_above_it_with_no_outer_waters_kJ_per_mol": {"ωB97M-V": -3.2, "PBE0-D3(BJ)": -3.8, "r²SCAN-D4": -4.4, "LC-ωPBE-D3(BJ)": -6.5}}, {"form": "[Cu(H₂O)₂]⁺", "spin": "singlet", "shape": "linear", "donors": {"H₂O": 2}, "free_energy_above_it_with_no_outer_waters_kJ_per_mol": {"ωB97M-V": -0.9, "PBE0-D3(BJ)": -2.3, "r²SCAN-D4": 0.8, "LC-ωPBE-D3(BJ)": -6.2}}], "forms_compared_with_outer_waters": {"about": "Each is from its own search, and as DFT left it. Their free energies are by ωB97M-V and the learned potential's vibrations, and are unsure by about 10 kJ/mol. ", "forms": [{"form": "[Cu(H₂O)₄]⁺", "spin": "singlet", "shape": "tetrahedral", "donors": {"H₂O": 4}, "free_energy_kJ_per_mol": 0}, {"form": "[Cu(H₂O)₃]⁺", "spin": "singlet", "shape": "trigonal planar", "donors": {"H₂O": 3}, "free_energy_kJ_per_mol": 6}]}, "its_clusters_with_outer_waters": [{"hydrogen_bonds_given_to_the_outer_waters": 8, "hydrogen_bonds_taken_from_them": 4, "ωB97M-V_charge_on_them_e": 0.31, "B3LYP-D4_bonds_to_the_centre_Å": {"H₂O": [2.062, 2.175, 2.176, 2.201]}, "ωB97M-V_chemical_potential_less_that_with_no_outer_waters_kJ_per_mol": -1.8}, {"hydrogen_bonds_given_to_the_outer_waters": 8, "hydrogen_bonds_taken_from_them": 4, "ωB97M-V_charge_on_them_e": 0.32, "B3LYP-D4_bonds_to_the_centre_Å": {"H₂O": [2.064, 2.183, 2.183, 2.208]}, "ωB97M-V_chemical_potential_less_that_with_no_outer_waters_kJ_per_mol": -3.8}]}, {"species": "C₃H₄N₂", "spin": "singlet", "the_ligands'_movable_protons_are_on": {"ring N": 1}, "most_positive_proton": {"on": "N", "ωB97M-V_charge_e": 0.366, "B3LYP-D4_bond_length_Å": 1.018}, "ωB97M-V_most_negative_donor's_charge_e": -0.34, "ωB97M-V_levels_eV": {"highest filled": -9.419, "lowest empty": 1.356}, "ωB97M-V_dipole_D": 3.29, "ωB97M-V_SMD_solvation_energy_kJ_per_mol": -28.4, "CCSD_T1_diagnostic": 0.012, "B3LYP-D4_zero_point_energy_kJ_per_mol": 186.8, "symmetry_number": 1, "searched": {"relaxations by the learned potential": 132, "constitutions ranked by DFT": 1, "forms that DFT began to relax": 1}, "its_clusters_with_outer_waters": [{"hydrogen_bonds_given_to_the_outer_waters": 1, "hydrogen_bonds_taken_from_them": 2, "ωB97M-V_charge_on_them_e": -0.06, "ωB97M-V_chemical_potential_less_that_with_no_outer_waters_kJ_per_mol": 16.0}, {"hydrogen_bonds_given_to_the_outer_waters": 1, "hydrogen_bonds_taken_from_them": 2, "ωB97M-V_charge_on_them_e": -0.07, "ωB97M-V_chemical_potential_less_that_with_no_outer_waters_kJ_per_mol": 16.1}, {"hydrogen_bonds_given_to_the_outer_waters": 1, "hydrogen_bonds_taken_from_them": 2, "ωB97M-V_charge_on_them_e": -0.06, "ωB97M-V_chemical_potential_less_that_with_no_outer_waters_kJ_per_mol": 13.5}]}, {"species": "[Cu(C₃H₄N₂)(H₂O)₃]⁺", "spin": "singlet", "coordination_number": 4, "shape": "irregular, and nearest to seesaw", "opposite_each_other": ["H₂O and ring N of C₃H₄N₂"], "bonds_to_the_centre": [{"donor": "ring N of C₃H₄N₂", "B3LYP-D4_lengths_Å": [1.929], "ωB97M-V_bond_orders": [0.26]}, {"donor": "H₂O", "B3LYP-D4_lengths_Å": [2.018, 2.301, 2.532], "ωB97M-V_bond_orders": [0.15, 0.06, 0.04]}], "ωB97M-V_charges_e": {"Cu": 0.72, "C₃H₄N₂": 0.1, "H₂O, on average": 0.06}, "the_ligands'_movable_protons_are_on": {"ring N": 1}, "most_positive_proton": {"on": "O", "ωB97M-V_charge_e": 0.437, "B3LYP-D4_bond_length_Å": 0.971}, "ωB97M-V_levels_eV": {"highest filled": -8.562, "lowest empty": 0.515}, "ωB97M-V_dipole_D": 6.27, "ωB97M-V_SMD_solvation_energy_kJ_per_mol": -252.0, "CCSD_T1_diagnostic": 0.0152, "B3LYP-D4_zero_point_energy_kJ_per_mol": 377.0, "symmetry_number": 1, "searched": {"relaxations by the learned potential": 528, "constitutions ranked by DFT": 26, "forms that DFT began to relax": 10}, "other_forms": [{"form": "[Cu(C₃H₄N₂)(H₂O)₂]⁺", "spin": "singlet", "shape": "T-shaped", "donors": {"ring N of C₃H₄N₂": 1, "H₂O": 2}, "the_ligands'_movable_protons_are_on": {"ring N": 1}, "free_energy_above_it_with_no_outer_waters_kJ_per_mol": {"ωB97M-V": -8.2, "PBE0-D3(BJ)": -8.8, "r²SCAN-D4": -5.3, "LC-ωPBE-D3(BJ)": -12.0}}, {"form": "[Cu(C₃H₄N₂)(H₂O)]⁺", "spin": "singlet", "shape": "linear", "donors": {"ring N of C₃H₄N₂": 1, "H₂O": 1}, "the_ligands'_movable_protons_are_on": {"ring N": 1}, "free_energy_above_it_with_no_outer_waters_kJ_per_mol": {"ωB97M-V": -8.9, "PBE0-D3(BJ)": -10.7, "r²SCAN-D4": -1.5, "LC-ωPBE-D3(BJ)": -14.8}}], "B3LYP-D4_harmonic_wavenumbers_cm⁻¹": "28 39 55 62 82 87 108 121 131 140 168 180 192 201 236 246 289 365 369 414 588 614 660 738 776 883 923 928 955 1046 1065 1142 1196 1287 1389 1442 1515 1558 1574 1576 1582 3258 3267 3280 3486 3755 3762 3766 3825 3839 3847", "B3LYP-D4_atoms_Å": "Cu 0.000 0.000 0.000; C 0.785 -1.529 3.669; C 0.994 -0.206 4.043; C 0.741 0.544 2.879; N 0.402 -0.269 1.867; N 0.436 -1.519 2.366; H 0.857 -2.462 4.224; H 1.286 0.165 5.023; H 0.785 1.620 2.725; O -0.336 -2.502 -0.192; O -1.038 0.627 -1.612; O 1.877 -0.137 -1.324; H 0.203 -2.295 1.741; H -1.231 -2.768 -0.456; H 0.245 -2.887 -0.867; H -0.496 1.080 -2.279; H -1.786 1.222 -1.441; H 2.620 -0.542 -0.850; H 1.746 -0.705 -2.100", "forms_compared_with_outer_waters": {"about": "Each is from its own search, and as DFT left it. Their free energies are by ωB97M-V and the learned potential's vibrations, and are unsure by about 10 kJ/mol. ", "forms": [{"form": "[Cu(C₃H₄N₂)(H₂O)₃]⁺", "spin": "singlet", "shape": "tetrahedral", "donors": {"ring N of C₃H₄N₂": 1, "H₂O": 3}, "the_ligands'_movable_protons_are_on": {"ring N": 1}, "free_energy_kJ_per_mol": 0}, {"form": "[Cu(C₃H₄N₂)(H₂O)₂]⁺", "spin": "singlet", "shape": "trigonal planar", "donors": {"ring N of C₃H₄N₂": 1, "H₂O": 2}, "the_ligands'_movable_protons_are_on": {"ring N": 1}, "free_energy_kJ_per_mol": 14}]}, "its_clusters_with_outer_waters": [{"hydrogen_bonds_given_to_the_outer_waters": 7, "hydrogen_bonds_taken_from_them": 3, "ωB97M-V_charge_on_them_e": 0.3, "B3LYP-D4_bonds_to_the_centre_Å": {"ring N of C₃H₄N₂": [1.969], "H₂O": [2.138, 2.175, 2.256]}, "ωB97M-V_chemical_potential_less_that_with_no_outer_waters_kJ_per_mol": -9.2}], "the_first_cluster's_B3LYP-D4_atoms_Å": "Cu 0.000 0.000 0.000; C 1.262 1.391 3.668; C 1.029 2.637 3.097; C 0.532 2.352 1.811; N 0.467 1.027 1.614; N 0.916 0.462 2.752; H 1.643 1.100 4.645; H 1.194 3.612 3.547; H 0.217 3.034 1.024; O -0.348 -2.140 0.177; O -1.412 0.405 -1.553; O 1.860 0.127 -1.271; H 0.945 -0.568 2.831; H -1.274 -2.423 -0.014; H 0.240 -2.663 -0.429; H -1.340 1.372 -1.769; H -2.329 0.253 -1.205; H 2.620 -0.166 -0.706; H 1.853 -0.465 -2.059; O -0.971 3.022 -2.023; H 0.016 3.015 -1.922; H -1.135 3.324 -2.928; O -1.055 -1.211 -3.669; H -1.214 -0.571 -2.920; H -1.387 -0.772 -4.467; O 1.603 -1.629 -3.363; H 2.123 -1.632 -4.180; H 0.659 -1.476 -3.624; O 2.958 -3.222 0.883; H 2.282 -3.027 1.568; H 2.433 -3.418 0.074; O -0.281 -5.414 -2.517; H -1.037 -4.810 -2.712; H -0.631 -6.064 -1.889; O 1.371 -3.531 -1.390; H 1.544 -2.924 -2.145; H 0.842 -4.276 -1.767; O -2.915 -2.852 -0.465; H -2.779 -3.180 -1.391; H -3.341 -3.576 0.019; O 3.826 -0.686 0.411; H 4.715 -0.721 0.030; H 3.579 -1.631 0.590; O -2.263 -3.552 -3.002; H -1.856 -2.703 -3.318; H -2.965 -3.764 -3.636; O 1.722 2.811 -1.667; H 1.821 1.835 -1.525; H 1.972 3.212 -0.820; O -3.817 -0.270 -0.507; H -3.621 -1.238 -0.473; H -4.573 -0.183 -1.107; O 0.870 -2.369 2.560; H 0.292 -2.357 1.751; H 0.419 -2.933 3.205"}], "run_times": ["a search by a learned potential (OrbMol-v2, with a cheap continuum), with single points by B3LYP-D4 in C-PCM water in PySCF, 4 runs (3 to 19 atoms): 18 to 294 s each on 8 vCPUs (AMD EPYC).", "relaxation of the likeliest forms by B3LYP-D4 in C-PCM water, in PySCF, 3 runs (3 to 13 atoms): 17 to 305 s each on 4 vCPUs (AMD EPYC).", "a search by a learned potential (OrbMol-v2, with a cheap continuum), with single points and forces by B3LYP-D4 in C-PCM water in PySCF, 3 runs (13 to 22 atoms): 83 to 481 s each on 8 vCPUs (AMD EPYC).", "vibrations by B3LYP-D4 in C-PCM water, in PySCF, 6 runs (3 to 13 atoms): 5 to 305 s each on 4 vCPUs (AMD EPYC, Intel Xeon).", "def2-TZVPD single points in PySCF, in four functionals in SMD water, and in ωB97M-V also in C-PCM and a vacuum, 9 runs (3 to 19 atoms): 11 to 421 s each on 4 vCPUs (AMD EPYC, Intel Xeon).", "a search of outer waters by a learned potential (OrbMol-v2, with a cheap continuum), 9 runs (45 to 55 atoms): 643 to 1,470 s each on 32 vCPUs (AMD EPYC).", "relaxation with outer waters by B3LYP-D4 in C-PCM water, in PySCF, 9 runs (45 to 55 atoms): 387 to 811 s each on 16 vCPUs (AMD EPYC, Intel Xeon).", "def2-TZVPD single points in PySCF, in three functionals in SMD water, 8 runs (45 to 52 atoms): 629 to 1,141 s each on 16 vCPUs (AMD EPYC, Intel Xeon).", "vibrations with outer waters by B3LYP-D4 in C-PCM water, in PySCF, 9 runs (45 to 55 atoms): 1,102 to 2,454 s each on 32 vCPUs (AMD EPYC, Intel Xeon).", "relaxation of the likeliest forms by B3LYP-D4 in C-PCM water, in PySCF, 2 runs (19 atoms): 163 to 564 s each on 8 vCPUs (AMD EPYC).", "vibrations by B3LYP-D4 in C-PCM water, in PySCF, 2 runs (16 to 19 atoms): 154 to 277 s each on 16 vCPUs (AMD EPYC).", "def2-TZVPD single points in PySCF, in three functionals in SMD water (55 atoms): 1,060 s on 32 vCPUs (AMD EPYC)."]}